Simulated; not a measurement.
{"formula": "Ni2Pd8Ag", "space_group": "C2/m", "property": "plasma frequency and Fermi velocity", "method": {"name": "r²SCAN", "program": "The DFT code and BoltzTraP2 26.3.1", "known_error": "In our tests on 28 metals, its plasma frequencies missed the measured ones by 13% in the median and were mostly too high, most of all in the magnets Fe and FeSn, at 1.7 and 2.6 times the measured."}, "notes": ["BoltzTraP2 interpolated the bands from 7676 irreducible k-points. The sums over the Fermi surface are at 300 K, without spin–orbit coupling. The plasma frequency is Drude's, unscreened. All electrons are taken to have one mean free path λ, which isn't calculated. Correlations that make electrons heavier are left out.", "These are the figures of the magnetic order that is given, and can change much with that order.", "The remaining notes are on the crystal's structure and ground state.", "r²SCAN can give a metal moments that are too large, or that the real one lacks, and can choose the wrong order."], "values": {"plasma_frequency_eV": 4.35, "rms_fermi_velocity_1e5_m_per_s": 3.91, "resistivity_times_mean_free_path_1e-16_ohm_m2": 13.7, "lowest_plasma_frequency_eV": 4.17, "highest_plasma_frequency_eV": 4.58, "resistivity_times_mean_free_path_along_best_axis_1e-16_ohm_m2": 12.9, "resistivity_times_mean_free_path_along_worst_axis_1e-16_ohm_m2": 14.7, "spin_polarisation_of_current_percent": 46}, "structure": {"cell": {"a": 13.908, "b": 3.886, "c": 6.184, "beta": 106.86}, "sites": [["Ni", "4i", 0.2722, 0, 0.3592], ["Pd", "4i", 0.099, 0, 0.4661], ["Pd", "4i", 0.1838, 0, 0.9194], ["Pd", "4i", 0.3543, 0, 0.7941], ["Pd", "4i", 0.452, 0, 0.2747], ["Ag", "2a", 0, 0, 0]], "relaxed_in": "r²SCAN", "starting_structure": "a calculated one from the Alexandria database"}, "ground_state": {"method": "r²SCAN", "program": "dft", "energy_above_hull_meV_per_atom": 23, "magnetic_order": "ferromagnetic"}, "notes_on_the_results": {"notes": ["The plasma frequency is 4.58 eV at 16° from [101], 4.27 at 25° from c and 4.17 along b, with a root mean square of 4.35.", "The resistivity times λ is 12.9 × 10⁻¹⁶ Ω m² at 14° from the normal to the bc plane, 13.4 along b and 14.7 at 14° from c, with a harmonic mean of 13.7.", "The mean plasma frequency is 3.71 eV for the majority spin and 2.27 eV for the minority spin, which add in squares. In these sums the two spins have 0.17 and 0.52 states per eV and atom, with root-mean-square velocities of 6.66 and 2.36 × 10⁵ m/s. With one relaxation time, the current's spin polarisation is 46%, in favour of the majority spin."]}, "run_times": {"this_property": ["r²SCAN single point with band energies, 40 runs (11 atoms, 640 k-points, spin-polarised): from 45 s to 4.0 min (both of those: bands at 349 k-points) on 16 vCPUs, summing to 47 min.", "BoltzTraP2, band interpolation and Boltzmann transport, 4 runs (11 atoms): from 23 s (17 bands, 128 irreducible k-points) to 66 s (18 bands, 2,799 irreducible k-points) on 4 vCPUs (AMD EPYC), summing to 2.5 min.", "BoltzTraP2, band interpolation and Boltzmann transport (11 atoms, 18 bands, 7,676 irreducible k-points): 3.6 min on 32 vCPUs (AMD EPYC).", "Together these used 14 vCPU-hours."]}}